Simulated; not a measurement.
{"subject": "Diffusion of one W adatom on Cu(111) with Al in a quarter of its top layer", "series": ["Adatoms on Cu(111) with Al in a quarter of its top layer, in which the adatom changes", "W adatoms on Cu(111), with a solute in a quarter of its top layer, in which the solute changes"], "substrate": "The cell has Al₄Cu₆₀ and one adatom, in 10.07 × 10.07 Å at 60°, and is 21.7 Å high. It was cut from the fcc crystal (a = 3.561 Å in r²SCAN+rVV10), with close-packed rows along x, and its lowest 32 atoms are held. The added element's arrangement is a chosen model, p(2×2), and wasn't compared with others, such as mixed, clustered or misfitted ones. The clean slab was relaxed in each semilocal method, also from one random shake, which found nothing lower by over 0.02 eV. No other reconstruction was tried, whatever the real face does.", "method": {"r²SCAN+rVV10": "Plane-wave PAW in the DFT code, with a cutoff of 450 eV (the middle of a smooth one), 3 × 3 k-points centred on Γ, Gaussian smearing of 0.15 eV extrapolated to zero, and a dipole correction. Spin is collinear, with a free moment. Each site and saddle is converged to 0.03 eV/Å on DFT's own forces, and each saddle's DFT curvature along its path is negative or nearly zero, unless a doubt says otherwise. Forces had an SCF tolerance of 1e-6 eV an atom, which is looser than the default. Each energy had the default, and the program's search for lower electronic states.", "PBEsol": "Converged in the same way at its own lattice constant (+0.1%), with a cutoff of 420 eV. Its points began at r²SCAN+rVV10's, and it had no search of its own for other sites or paths.", "RPBE": "Converged in the same way at its own lattice constant (+3.2%), with a cutoff of 420 eV. Its points began at r²SCAN+rVV10's, and it had no search of its own for other sites or paths.", "search": "The learned potential PET-MAD-S v1.6.0 and then PET-OMat-S v1.0.0, corrected to this case's 33 r²SCAN+rVV10 points, proposed the structures. From 10 unlike places it found 2 sites and traced 2 paths between sites, and 6 exchanges with one surface atom, of which DFT followed the lowest if it came within about 0.6 eV of the hops. Every energy here is DFT's, but which sites a saddle joins, and the stability of each point in other directions, rest on that corrected potential.", "left_out": "The energies have no zero-point or thermal part, and no spin–orbit coupling. The cell is neutral, and the surface has no defects but those named."}, "known_errors": ["No measurement on a strained, capped, alloyed or partly covered metal was compared. Against 87 measured barriers on flat faces, mostly of metals, r²SCAN+rVV10's median error is 26% (0.08 eV), more often too high than too low, which misses our mark of 20%. Between cases that share an adatom or a substrate and differ by over 0.1 eV, it has the right order in 169 of 186 pairs, with a mean error of 47% of the mean difference. The measurements have errors too, and those of different laboratories sometimes differ severalfold. On the 67 that all three have, the median errors are 25% in r²SCAN+rVV10, 26% in PBEsol and 19% in RPBE.", "Against 26 measured adsorption energies of metal atoms, nearly all on metals, r²SCAN+rVV10's median error is 26% (0.53 eV; always guessing the measured median gives 15%), and it binds too strongly in 21. That misses our mark of 10%.", "A harder search from other starts, begun on another potential, was made for 24 random cases of this sort. It changed none of 31 barriers by over 0.03 eV, and 2 more had a value in only one of the searches. Rearranged structures are only met by chance, and it met one over 0.1 eV below the usual search's lowest in 1 of those cases. In one its lowest site was 1.6 eV (20%) higher.", "In 15 random cases on flat metals, two more layers with a finer k-mesh and more vacuum changed barriers by a mean of 0.01 eV (2% of their mean size) and at most 0.03 eV, and adsorption energies by a mean of 0.04 eV (1% or less of their mean size) and at most 0.14 eV. In 1 case the larger cell gave no barrier. In one more the two cells' lowest sites were unlike structures, 2.8 eV apart.", "In 11 random cases on flat metals, a wider cell changed barriers by a mean of 0.01 eV (3% of their mean size) and at most 0.07 eV, and adsorption energies by a mean of 0.04 eV (1% of their mean size) and at most 0.11 eV. In one more the two cells' lowest sites were unlike structures, 1.1 eV apart."], "meanings": "An adsorption energy is from the clean slab and the free atom, and is negative where the atom binds. A barrier for hopping is the highest saddle on the lowest route that was found from the adatom's lowest site to a copy of it, less that site's energy. A structure counts as rearranged, and not as a site, if an atom of the slab has left its place, or if the adatom lies over 2 Å below where it would touch the slab from above (by covalent radii). In an exchange the adatom takes a surface atom's place, and that atom becomes the adatom. Its barrier also counts from the lowest site.", "energies_eV": {"barrier for hopping, in the easiest direction": {"r²SCAN+rVV10": 0.225, "PBEsol": 0.292, "RPBE": 0.115}, "barrier for exchange with a surface atom": {"r²SCAN+rVV10": 0.739, "PBEsol": 0.641, "RPBE": 0.585}, "adsorption energy": {"r²SCAN+rVV10": -3.38, "PBEsol": -3.994, "RPBE": -2.873}, "energy after an exchange, from the adatom's lowest site": {"r²SCAN+rVV10": -1.972}}, "agreement_between_methods": ["The barrier for hopping spans 0.177 eV among these 3 methods, or 84% of their mean size.", "The adsorption energy spans 1.121 eV among these 3 methods, or 33% of their mean size.", "Of the easiest hop and exchange, the easiest hop is lower in r²SCAN+rVV10, PBEsol and RPBE.", "They agree on the sign of each energy that more than one of them gives."], "rates_per_second": {"about": "At 25, 100, 250 and 400 °C, for crossing one copy of that saddle from the site that its barrier counts from, by transition-state theory with no tunnelling or recrossing. Every method takes r²SCAN+rVV10's prefactors, which treat the adatom alone, on a held slab, as a quantum harmonic oscillator. The prefactors haven't been checked against measurements, and an error of 0.1 eV in a barrier changes a rate 49-fold at 25 °C and 5.6-fold at 400 °C.", "hopping, in the easiest direction": {"prefactor": "1.3e12, 1.3e12, 1.3e12, 1.3e12 (from vibrations of 1.5, 1.9 and 3.5 THz at the site, and 2.2 and 3.6 THz across the saddle)", "note": "The barrier is under 3 kT from 250 °C in RPBE. The motion is then no longer by separate hops, and the rate is only a scale.", "r²SCAN+rVV10": "2.0e8, 1.1e9, 8.5e9, 2.6e10", "PBEsol": "1.5e7, 1.4e8, 1.9e9, 8.2e9", "RPBE": "1.4e10, 3.5e10, 9.8e10, 1.7e11", "fastest_over_slowest": "9.8e2, 2.5e2, 51, 21"}, "exchange with a surface atom": {"prefactor": "1.3e12, 1.3e12, 1.3e12, 1.3e12 (assumed to be that for hopping in the easiest direction, so these rates may be tenfold off or more)", "r²SCAN+rVV10": "4.0e-1, 1.3e2, 9.5e4, 3.7e6", "PBEsol": "1.8e1, 2.8e3, 8.4e5, 2.0e7", "RPBE": "1.6e2, 1.6e4, 2.9e6, 5.2e7", "fastest_over_slowest": "4.0e2, 1.2e2, 30, 14"}}, "routes_in_r²SCAN+rVV10": {"barrier for hopping, in the easiest direction": "Routes of this height span the whole plane. On the corrected potential one of them has 3 moves, of 0.5, 2.5 and 2.5 Å, and advances by (-5.0, 0.0) Å.", "barrier for exchange with a surface atom": "On the corrected potential the Cu atom that is pushed out ends 3.3 Å from where the adatom was."}, "sites_and_saddles_in_r²SCAN+rVV10": {"lowest site": {"place": "0.2 Å from an fcc hollow (above no atom of the second layer)", "nearest_neighbours_A": "1 Cu at 2.44, 1 Cu at 2.45, 1 Cu at 2.53", "height_over_the_clean_slab's_outermost_atom_A": 1.75, "most_displaced_atom_of_the_slab": "Al, by 0.15 Å", "adatom's_Bader_charge_e": 0.2, "adatom's_Hirshfeld_moment_muB": 3.32, "cell's_moment_muB": 2.71, "change_in_the_work_function_eV": -0.56, "atoms_around_the_adatom_A": "W 0.00 0.00 0.00; Cu -0.22 1.43 -1.97; Cu 1.13 -0.92 -1.97; Cu -1.48 -0.86 -1.86; Al 2.27 1.31 -1.61; Al -2.71 1.33 -1.68; Al -0.20 -3.02 -1.68; Cu 1.06 0.61 -3.95; Cu 1.06 3.53 -1.88; Cu 3.60 -0.85 -1.88"}, "saddle of the hop": {"energy_over_the_lowest_site_eV": 0.225, "place": "0.3 Å from a bridge", "nearest_neighbours_A": "1 Cu at 2.39, 1 Al at 2.56, 1 Cu at 2.76, 1 Cu at 2.83", "height_over_the_clean_slab's_outermost_atom_A": 1.83, "most_displaced_atom_of_the_slab": "Cu, by 0.23 Å", "adatom's_Bader_charge_e": -0.17, "adatom's_Hirshfeld_moment_muB": 3.47, "cell's_moment_muB": 2.9, "change_in_the_work_function_eV": -0.65, "adatom's_rough_share_of_the_motion_along_the_path": 0.93, "atoms_around_the_adatom_A": "W 0.00 0.00 0.00; Cu -1.05 0.05 -2.14; Al 1.70 0.04 -1.91; Cu 0.34 -2.07 -1.79; Cu 0.34 2.15 -1.80; Cu -2.18 -2.15 -1.91; Cu -2.17 2.24 -1.92; Al -3.46 0.04 -1.81; Cu 2.88 -2.16 -1.95; Cu 0.35 -0.69 -4.03; Cu 2.89 2.25 -1.96"}, "saddle of the exchange": {"energy_over_the_lowest_site_eV": 0.739, "nearest_neighbours_A": "2 Cu at 2.39, 1 Cu at 2.40", "height_over_the_clean_slab's_outermost_atom_A": 1.6, "most_displaced_atom_of_the_slab": "Cu, by 1.30 Å, with its neighbours 2 Cu at 2.34, 1 W at 2.39 Å", "adatom's_Bader_charge_e": 0.27, "adatom's_Hirshfeld_moment_muB": 2.66, "cell's_moment_muB": 2.55, "change_in_the_work_function_eV": -0.4, "adatom's_rough_share_of_the_motion_along_the_path": 0.23, "atoms_around_the_adatom_A": "W 0.00 0.00 0.00; Cu -2.00 -1.15 -0.64; Cu 1.24 -0.83 -1.87; Cu -0.10 1.49 -1.87; Al 2.38 1.38 -1.49; Al -0.22 -2.81 -1.47; Al -2.55 1.22 -1.47; Cu 1.14 0.66 -3.83; Cu -0.14 -1.52 -3.78; Cu -1.39 0.65 -3.78; Cu 3.65 -0.81 -1.73; Cu 1.12 3.57 -1.73; Cu 2.37 -3.00 -1.72; Cu -1.42 3.55 -1.72"}, "end of the exchange": {"energy_over_the_lowest_site_eV": -1.972, "nearest_neighbours_A": "1 Cu at 2.45, 2 Cu at 2.53, 1 Cu at 2.54, 2 Cu at 2.55, 2 Cu at 2.59, 2 Al at 2.59", "height_over_the_clean_slab's_outermost_atom_A": -0.14, "most_displaced_atom_of_the_slab": "Cu, by 2.43 Å, with its neighbours 2 Cu at 2.40, 1 W at 2.45 Å", "place": "in the place of the atom that it pushed out", "adatom's_Bader_charge_e": -0.4, "adatom's_Hirshfeld_moment_muB": 0.0, "change_in_the_work_function_eV": -0.4, "atoms_around_the_adatom_A": "W 0.00 0.00 0.00; Cu -1.31 -0.76 1.92; Cu 2.53 -0.03 0.05; Cu 1.24 2.20 0.05; Cu -1.28 -0.74 -2.07; Cu 1.26 -0.76 -2.08; Cu -0.02 1.47 -2.08; Cu -1.29 -2.25 0.04; Cu -2.59 0.00 0.04; Al 1.28 -2.24 0.28; Al -1.30 2.23 0.28; Cu 2.49 1.44 -2.03; Cu -2.52 1.45 -2.01; Cu 0.00 -2.91 -2.01"}, "other site 1": {"energy_over_the_lowest_site_eV": 0.029, "place": "0.3 Å from a bridge", "nearest_neighbours_A": "2 Cu at 2.44, 1 Cu at 2.63", "height_over_the_clean_slab's_outermost_atom_A": 1.79, "most_displaced_atom_of_the_slab": "Al, by 0.16 Å", "adatom's_Bader_charge_e": 0.12, "adatom's_Hirshfeld_moment_muB": 3.39, "cell's_moment_muB": 2.79, "change_in_the_work_function_eV": -0.61, "atoms_around_the_adatom_A": "W 0.00 0.00 0.00; Cu 0.93 1.04 -2.00; Cu -0.44 -1.33 -2.00; Cu -1.63 0.94 -1.83; Al 2.07 -1.20 -1.64; Al -0.40 3.14 -1.74; Al -2.92 -1.23 -1.75; Cu -0.39 0.22 -3.99; Cu 3.40 0.95 -1.91; Cu 0.87 -3.43 -1.91"}}, "clean_surface": {"work_function_eV": {"r²SCAN+rVV10": 4.86, "PBEsol": 4.82, "RPBE": 4.56}, "top_layer's_d_band_centre_from_the_Fermi_level_eV": {"r²SCAN+rVV10": {"Cu": -2.85}}}, "free_atom": {"moment_muB": {"r²SCAN+rVV10": 6.0, "PBEsol": 6.0, "RPBE": 6.0}, "note": "Each is that method's lowest state, while the real atom has 4 unpaired electrons (by ASE's table)."}, "notes_on_the_results": {"doubts": ["The methods give the adatom unlike spins at its lowest site, with 3.3 μB in r²SCAN+rVV10, 1.9 μB in PBEsol and 2.9 μB in RPBE."]}, "run_times": ["r²SCAN+rVV10 relaxation of a bulk metal in the DFT code (1 atoms): 8 s on 8 vCPUs (AMD EPYC).", "r²SCAN+rVV10 relaxation of a clean slab (64 atoms): 262 s on 16 vCPUs (AMD EPYC).", "search for sites and paths on the learned potential PET-MAD-S v1.6.0 (65 atoms): 420 s on 8 vCPUs (AMD EPYC).", "r²SCAN+rVV10 single points that steer the search in the DFT code, 11 runs (65 atoms): 90 to 433 s each on 16 vCPUs (AMD EPYC, AMD EPYC 9755, Intel Xeon, Intel Xeon 6975P-C).", "search for sites and paths on the learned potential PET-OMat-S v1.0.0, corrected to the DFT points so far, 7 runs (65 atoms): 146 to 435 s each on 8 vCPUs (AMD EPYC, Intel Xeon).", "r²SCAN+rVV10 points that settle a minimum, and its search for lower states, in the DFT code, 4 runs (65 atoms): 334 to 585 s each on 16 vCPUs (AMD EPYC, Intel Xeon).", "r²SCAN+rVV10 points that settle a saddle, and its search for lower states, in the DFT code, 3 runs (65 atoms): 377 to 1,178 s each on 16 vCPUs (AMD EPYC, Intel Xeon).", "r²SCAN+rVV10 single point of a clean slab, with the search for lower states, in the DFT code (64 atoms): 250 s on 16 vCPUs (AMD EPYC).", "r²SCAN+rVV10 states of a free atom in the DFT code (1 atoms): 31 s on 8 vCPUs (AMD EPYC).", "r²SCAN+rVV10 single points for the adatom's vibrations in the DFT code, 2 runs (65 atoms): 363 to 569 s each on 16 vCPUs (AMD EPYC, AMD EPYC 9755).", "PBEsol relaxation of a bulk metal in the DFT code (1 atoms): 7 s on 8 vCPUs (AMD EPYC).", "PBEsol relaxation of a clean slab, 2 runs (64 atoms): 14 to 138 s each on 16 vCPUs (AMD EPYC).", "PBEsol single point of a clean slab, with the search for lower states, in the DFT code (64 atoms): 131 s on 16 vCPUs (AMD EPYC).", "PBEsol states of a free atom in the DFT code (1 atoms): 13 s on 8 vCPUs (AMD EPYC).", "PBEsol points that settle a minimum, and its search for lower states, in the DFT code, 2 runs (65 atoms): 356 to 383 s each on 16 vCPUs (AMD EPYC, Intel Xeon).", "PBEsol points that settle a saddle, and its search for lower states, in the DFT code, 2 runs (65 atoms): 391 to 452 s each on 16 vCPUs (AMD EPYC, Intel Xeon).", "RPBE relaxation of a bulk metal in the DFT code (1 atoms): 6 s on 8 vCPUs (AMD EPYC).", "RPBE relaxation of a clean slab, 2 runs (64 atoms): 16 to 191 s each on 16 vCPUs (AMD EPYC).", "RPBE single point of a clean slab, with the search for lower states, in the DFT code (64 atoms): 143 s on 16 vCPUs (AMD EPYC).", "RPBE states of a free atom in the DFT code (1 atoms): 13 s on 8 vCPUs (AMD EPYC).", "RPBE points that settle a minimum, and its search for lower states, in the DFT code, 2 runs (65 atoms): 227 to 328 s each on 16 vCPUs (AMD EPYC).", "RPBE points that settle a saddle, and its search for lower states, in the DFT code, 2 runs (65 atoms): 487 to 1,696 s each on 16 vCPUs (AMD EPYC, Intel Xeon).", "PBEsol points that settle a saddle, and its search for lower states, in the DFT code (65 atoms): 34 s on one H100.", "RPBE points that settle a saddle, and its search for lower states, in the DFT code (65 atoms): 31 s on one H100."]}